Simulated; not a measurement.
{"what": "Modifying a surface, as before an etch: added HCl, on Si(110), with one H on each top Si atom", "coverage": "6 HCl molecules in the cell, which is 4.8 per nm², or 1 for each (1×1) cell of the unreconstructed face", "series": "The coverage changes, through 1, 2, 3, 4 and 6 in the cell.", "method": "Plane-wave PAW DFT in our DFT code, with a smooth cutoff centred on 570 eV, a Γ-centred 3×3 mesh, a dipole correction, and Gaussian smearing of 0.02 eV, extrapolated to zero. Slabs and gases were relaxed in r²SCAN+rVV10. RPBE, rev-vdW-DF2 and HSE06 are single points on the r²SCAN+rVV10 structures and lattice, and of those only rev-vdW-DF2 has dispersion. The cell keeps the untreated lattice, so a modified layer can be strained. Energies have no zero-point, thermal or spin–orbit terms, and none is a barrier. Each slab's energy had a search for lower electronic states, spin-polarised ones included (a lighter one in HSE06). Each gas is the lowest of a few shapes, in each functional's own lowest spin, which needn't be the measured ground state.", "starting_surface": "H₂₄Si₆₀, over 125.4 Å². The slab was cut from the bulk crystal, with 5 atomic layers and an H-capped back. The lowest layer and its H are held.", "search": "Basin hopping with short anneals, on the learned potentials PET-MAD-XS and PET-MAD-S (1.6), which have no spin, tried 14,378 structures, with the added atoms on the surface, in its bonds and beneath it. From the lowest, 200 more were tried on another learned potential. In at least one round the lowest there didn't count, as part of its layer had come off or stood too high. The lowest structures on like materials and with other added elements were also tried here, first on a learned potential. The surface's own atoms could move, but none was added or lost. A structure didn't count if a molecule had come off (but for a hydride that hydrogen bonds hold), if two like added atoms had bonded, if one lay among the held atoms, or if it stood over 6 Å above the starting top. DFT calculated 20 of them and relaxed 15, with PET-MAD-S choosing the optimiser's steps. The lowest in this cell needn't be the real surface's form, nor one that it can reach.", "known_errors": "This kind's check against measurements passed for structures, and missed for energies and levels. In r²SCAN+rVV10, 25 bond lengths of adatoms on metals, Si and Ge were off by a mean 1.3% (0.03 Å), and the commonest site was right in all 30 layers, though for I on Ni(100) the lowest structure was a rebuilt one, and not the measured overlayer. It overbound H, O, Cl and I on metals by a mean 12% of the bond to the free atom (0.41 eV in 14 cases, against a mark of 8%), and by 28% in the four with a halogen. On those 14, rev-vdW-DF2 erred by 12% and RPBE by 5%. They take the lowest calculated coverage, which can be below the measured one. In r²SCAN+rVV10, eight changes of a work function, ionisation energy or electron affinity were off by a mean 38% (0.51 eV, against a mark of 25%), and 11 of 12 measured signs were right. The largest error was 87% (2.6 eV), for O on diamond, where the search found a rebuilt layer that the real surface needn't have. No binding energy was checked on a semiconductor. Against nine measured enthalpies of reactions among main-group gases, the bare electronic energies were off by a mean 2% (0.16 eV) in r²SCAN+rVV10, 8% in RPBE, 5% in rev-vdW-DF2 and 2% in HSE06. Against four of tungsten's fluorides, which also lack spin–orbit coupling, r²SCAN+rVV10 overbound by a mean 7% (0.9 eV). Removal energies haven't been checked against measurements, and aren't etch rates. They can jump by several eV between coverages, with how well the hole heals. Of about 1,600 whose remaining atoms another calculation also reached, a fifth were over 10% lower with the rest in its lowest known form. RPBE's removal energies can be far below the others'. In one test each on Si, TiN and HfO₂, relaxing the slabs in RPBE at its own volume raised them by 1, 5 and 19% (up to 0.65 eV), which closed under a fifth of that difference. A second search, twice as hard and from another seed, ended over 0.05 eV a cell above or below the first in 3 of 78 plain overlayers, and in 33 of 76 rebuilt layers. Those 33 differed by a median 3% of the mean reaction energy (0.04 eV), and four by over 10%. On the same structures and one k-point, VASP differed from our DFT code by a mean 0.7% in both 173 reaction energies (0.01 eV) and 100 removal energies (0.03 eV). Lower structures can still have been missed. A rebuilt layer's shift of levels depends on the structure that its search ended in, which all the methods share. In 76 such layers a second search moved it by a mean 22% (0.24 eV) in r²SCAN+rVV10, and by up to 2 eV, with a change of sign. It moved 78 plain overlayers' shifts by a mean 4%, and seven of those by 0.05 to 0.5 eV.", "lowest_structure_in_r²SCAN+rVV10": "Back bonds broken in the cell: 6. Added atoms that lie beneath a neighbour: 0. Atoms other than H, N, O, S and halogens that lie over 1.2 Å from the starting places that they best match: 4 Si (up to 4.1 Å; 4 lifted by over 1.5 Å, and at most 2.2). Still whole: 0 of the 6 HCl.", "reaction_energies_eV (negative is downhill)": [{"reaction": "HCl(g) → HCl(surface, split or whole)", "mean_from_the_starting_surface": {"r²SCAN+rVV10": -0.71, "RPBE": -0.31, "rev-vdW-DF2": -0.66, "HSE06": -0.49}, "methods_on_its_sign": "they agree", "mean_from_4_to_6_in_the_cell": {"r²SCAN+rVV10": -0.76, "RPBE": -0.14, "rev-vdW-DF2": -0.71, "HSE06": -0.43}}], "taking_off_an_atom": {"about": "The energy to take one atom of the surface into the gas, alone or with ligands from within 5 Å. PET-MAD-S ranked up to 12 unlike atoms that have enough within that reach, mostly with only their own and the nearest others, and DFT relaxed what the easiest of those left behind. That had no further search, so each value is an upper bound on its reaction's energy in this cell. A lone atom was taken from a modified site. Bonds and moves are net changes, since a like atom can drop into the hole. Only these products were tried.", "from_this_surface": [{"leaves_as": "SiHCl₂(g)", "its_unpaired_electrons_in_r²SCAN+rVV10": 1, "energy_eV": {"r²SCAN+rVV10": 2.9, "RPBE": 1.78, "rev-vdW-DF2": 2.89, "HSE06": 2.43}, "methods_on_the_sign": "they agree", "bonds_cut": {"Si–Si": 1}, "its_ligands": "It had 3 of its 3 ligands already.", "atoms_tried": 4, "largest_move_of_the_rest_Å": 1.6}, {"leaves_as": "SiCl₂(g)", "its_unpaired_electrons_in_r²SCAN+rVV10": 0, "energy_eV": {"r²SCAN+rVV10": 1.96, "RPBE": 0.68, "rev-vdW-DF2": 1.64, "HSE06": 1.33}, "methods_on_the_sign": "they agree", "bonds_cut": {"Si–Si": 1, "Si–H": 1}, "net_bonds_gained_by_the_rest": {"Si–H": 1}, "its_ligands": "It had 2 of its 2 ligands already.", "atoms_tried": 4, "largest_move_of_the_rest_Å": 1.77}, {"leaves_as": "SiCl₄(g)", "its_unpaired_electrons_in_r²SCAN+rVV10": 0, "energy_eV": {"r²SCAN+rVV10": 2.28, "RPBE": 1.04, "rev-vdW-DF2": 2.12, "HSE06": 1.68}, "methods_on_the_sign": "they agree", "bonds_cut": {"Si–H": 1, "Si–Si": 1, "Si–Cl": 2}, "net_bonds_gained_by_the_rest": {"Si–H": 1}, "its_ligands": "It had 2 of its 4 ligands, and took 2 from other atoms.", "atoms_tried": 1, "largest_move_of_the_rest_Å": 4.3}], "from_the_starting_surface": [{"leaves_as": "SiH(g)", "its_unpaired_electrons_in_r²SCAN+rVV10": 1, "energy_eV": {"r²SCAN+rVV10": 6.34, "RPBE": 5.36, "rev-vdW-DF2": 5.85, "HSE06": 6.21}, "methods_on_the_sign": "they agree", "bonds_cut": {"Si–Si": 3}, "net_bonds_gained_by_the_rest": {"Si–Si": 2}, "its_ligands": "It had 1 of its 1 ligand already.", "atoms_tried": 2, "largest_move_of_the_rest_Å": 1.29, "doubts": ["Some of these results are doubtful; see the notes after them."], "notes_on_the_results": {"doubts": ["It has little or no gap in r²SCAN+rVV10, and the mesh was chosen for a slab with one."]}}]}, "the_modified_layer": {"about": "All in r²SCAN+rVV10, as means over each group. For the surface's own atoms, two numbers are the values before and after the modification. Bonds are judged by distance. A back bond joins two of the starting surface's atoms, other than H and terminal groups, and counts as broken once it's 25% longer or another atom has gone into it. ICOHP (more negative for a stronger covalent bond, and not a bond energy) and the bond order ICOBI come from our DFT code's own, still provisional projection, and compare only between bonds of the same elements. Bader's charges are left out where their basins are in doubt. Löwdin's depend on the projection, and show only trends.", "added_atoms": [{"atoms": "6 Cl, bonded to 1 Si", "height_over_those_Å": 1.14, "Bader_charge_e": -0.77, "Löwdin_charge_e": -0.23, "Cl–Si": {"length_Å": 2.058, "ICOHP_eV": -7.16, "ICOBI": 0.89}}, {"atoms": "6 H, bonded to 1 Si", "height_over_those_Å": 0.98, "Bader_charge_e": -0.67, "Löwdin_charge_e": -0.07, "H–Si": {"length_Å": 1.487, "ICOHP_eV": -6.08, "ICOBI": 0.92}}], "lowest_and_highest_added_atom_over_the_starting_top_Å": [-1.98, 2.28], "mean_distance_to_the_nearest_like_added_atom_Å": {"H": 3.78, "Cl": 3.46}, "the_surface's_atoms": [{"atoms": "2 lifted Si, bonded to 2 Cl of the added atoms", "rise_Å": 1.59, "Bader_charge_e": [0.67, 2.04], "change_of_Löwdin_charge_e": 0.66, "back_bonds_an_atom": {"before": 3.0, "kept": 1.0, "broken": 2.0}, "kept_back_bonds": {"to": "Si", "length_Å": [2.344, 2.335], "ICOHP_eV": [-5.58, -5.67], "ICOBI": [0.953, 0.9]}}, {"atoms": "2 lifted Si, bonded to 1 Cl and 1 H of the added atoms", "rise_Å": 2.18, "Bader_charge_e": [0.67, 2.1], "change_of_Löwdin_charge_e": 0.48, "back_bonds_an_atom": {"before": 3.0, "kept": 1.0, "broken": 2.0}, "kept_back_bonds": {"to": "Si", "length_Å": [2.344, 2.357], "ICOHP_eV": [-5.58, -5.45], "ICOBI": [0.953, 0.931]}}, {"atoms": "4 Si, bonded to 1 H of the added atoms", "rise_Å": -0.05, "Bader_charge_e": [-0.01, 0.68], "change_of_Löwdin_charge_e": 0.11, "back_bonds_an_atom": {"before": 4.0, "kept": 3.0, "broken": 1.0}, "kept_back_bonds": {"to": "Si", "length_Å": [2.353, 2.339], "ICOHP_eV": [-5.53, -5.62], "ICOBI": [0.926, 0.943]}}], "broken_back_bonds_in_the_cell": 6}, "levels_eV": {"about": "The edges are the highest filled and lowest empty levels on the mesh, from the vacuum over the top face. The whole slab's are often states of its untreated back, so the upper half's take only levels with a third or more of their weight above about the starting slab's middle, and can jump by 1 eV or more as a level crosses that share. They are a thin slab's, which may be surface states, and aren't the bulk's ionisation energy or electron affinity.", "edges": {"r²SCAN+rVV10": {"before": {"whole_slab": [-4.82, -3.59], "upper_half": [-4.82, -3.59]}, "after": {"whole_slab": [-5.69, -4.34], "upper_half": [-5.69, -4.34]}}, "HSE06": {"before": {"whole_slab": [-5.05, -3.4], "upper_half": [-5.05, -3.4]}, "after": {"whole_slab": [-5.98, -4.21], "upper_half": [-5.98, -4.21]}}}, "rise_of_the_vacuum_level_over_the_held_atoms'_potential": {"r²SCAN+rVV10": 0.81, "RPBE": 0.78, "rev-vdW-DF2": 0.79, "HSE06": 0.87}}, "other_structures": {"others_that_r²SCAN+rVV10_relaxed_to_within_0.01_to_0.2_eV_a_cell": 3}, "structure": {"about": "Relaxed in r²SCAN+rVV10, in Cartesian Å, and without its 48 deepest atoms.", "cell": [[11.531, 0.0, 0.0], [0.0, 10.872, 0.0], [0.0, 0.0, 30.0]], "added": ["Cl 6.57 9.34 14.37", "Cl 6.58 3.89 14.37", "Cl 10.80 4.60 14.20", "Cl 10.81 10.01 14.20", "H 4.08 2.71 13.57", "H 4.07 8.16 13.56", "Cl 9.07 1.64 12.84", "Cl 9.05 7.08 12.82", "H 7.83 0.55 10.14", "H 7.83 5.98 10.14", "H 9.62 3.62 10.11", "H 9.62 9.06 10.11"], "others": ["Si 5.46 8.18 13.06", "Si 5.47 2.75 13.05", "H 6.03 6.82 13.05", "H 6.04 1.38 13.04", "Si 9.96 10.70 12.46", "Si 9.95 5.26 12.46", "H 1.93 3.25 12.11", "H 1.93 8.68 12.11", "H 8.88 4.33 12.07", "H 3.76 0.82 12.07", "H 8.88 9.78 12.07", "H 3.76 6.26 12.07", "H 0.86 6.73 11.88", "H 0.86 1.30 11.88", "H 6.93 10.08 11.19", "H 6.92 4.65 11.19", "Si 0.21 5.69 11.03", "Si 0.22 0.25 11.02", "Si 5.65 3.91 11.01", "Si 5.65 9.34 11.01", "Si 1.90 4.07 10.87", "Si 1.90 9.51 10.87", "Si 3.83 5.39 10.86", "Si 3.84 10.82 10.86", "Si 5.75 2.69 9.01", "Si 5.75 8.12 9.01", "Si 3.83 1.34 8.96", "Si 11.51 6.80 8.96", "Si 1.90 2.71 8.96", "Si 11.51 1.36 8.96", "Si 3.83 6.77 8.96", "Si 1.90 8.14 8.96", "Si 7.71 1.40 8.93", "Si 7.71 6.83 8.93", "Si 9.62 8.18 8.90", "Si 9.62 2.74 8.90"]}, "run_times": ["r²SCAN+rVV10 relaxation of the starting surface in our DFT code, with other functionals' single points (84 atoms): 344 s on 16 vCPUs (AMD EPYC).", "r²SCAN+rVV10 relaxations of a gas in our DFT code, with other functionals' single points, 5 runs (2 to 5 atoms): 71 to 682 s each on 8 vCPUs (AMD EPYC).", "relaxations with the treatment undone, on the learned potential PET-MAD-S (1.6): 24 s on 16 vCPUs (AMD EPYC 9755).", "r²SCAN+rVV10 relaxations of the surfaces that products leave behind, in our DFT code, with other functionals' single points, 2 runs (82 to 92 atoms): 886 to 2,087 s each on 16 vCPUs (AMD EPYC).", "HSE06 single points in our DFT code, from r²SCAN+rVV10's states, 2 runs (84 to 96 atoms): 1,144 to 2,105 s each on 32 vCPUs (Intel Xeon).", "a look for atoms to remove, on the learned potential PET-MAD-S (1.6), 2 runs: 26 to 50 s each on 16 vCPUs (Intel Xeon).", "basin hopping on the learned potentials PET-MAD-XS and PET-MAD-S (1.6), 2 runs (96 atoms): 2,013 to 2,187 s each on 16 vCPUs (Intel Xeon).", "random changes to structures, with no calculation: 9 s on 4 vCPUs (AMD EPYC).", "relaxations with a learned potential, and not DFT, 3 runs (96 atoms): 1 to 38 s each on one shared H100.", "r²SCAN+rVV10 relaxations of a coverage's candidates in our DFT code, with other functionals' single points (96 atoms): 1,851 s on 16 vCPUs (AMD EPYC 9R45)."]}